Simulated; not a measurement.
{"formula": "MgZn11Ga", "space_group": "C2/m", "property": "plasma frequency and Fermi velocity", "method": {"name": "r²SCAN", "program": "The DFT code and BoltzTraP2 26.3.1", "known_error": "In our tests on 28 metals, its plasma frequencies missed the measured ones by 13% in the median and were mostly too high, most of all in the magnets Fe and FeSn, at 1.7 and 2.6 times the measured."}, "notes": ["BoltzTraP2 interpolated the bands from 2464 irreducible k-points. The sums over the Fermi surface are at 300 K, without spin–orbit coupling. The plasma frequency is Drude's, unscreened. All electrons are taken to have one mean free path λ, which isn't calculated. Correlations that make electrons heavier are left out."], "values": {"plasma_frequency_eV": 6.5, "rms_fermi_velocity_1e5_m_per_s": 10.0, "resistivity_times_mean_free_path_1e-16_ohm_m2": 12.3, "lowest_plasma_frequency_eV": 6.1, "highest_plasma_frequency_eV": 7.2, "resistivity_times_mean_free_path_along_best_axis_1e-16_ohm_m2": 10.8, "resistivity_times_mean_free_path_along_worst_axis_1e-16_ohm_m2": 13.4}, "structure": {"cell": {"a": 5.189, "b": 12.301, "c": 6.704, "beta": 112.18}, "sites": [["Mg", "2a", 0, 0, 0], ["Zn", "2c", 0, 0, 0.5], ["Zn", "4e", 0.25, 0.25, 0], ["Zn", "8j", 0.1119, 0.3908, 0.2157], ["Zn", "8j", 0.1628, 0.1778, 0.3513], ["Ga", "2d", 0, 0.5, 0.5]], "relaxed_in": "r²SCAN", "starting_structure": "a calculated one from the Alexandria database"}, "ground_state": {"method": "r²SCAN", "program": "dft", "energy_above_hull_meV_per_atom": 61, "magnetic_order": "none"}, "notes_on_the_results": {"notes": ["The plasma frequency is 7.20 eV at 5° from a, 6.15 along b and 6.10 at 5° from the normal to the ab plane, with a root mean square of 6.50. On their own k-mesh, these sums have 0.25 states per eV and atom at the Fermi level.", "The resistivity times λ is 10.8 × 10⁻¹⁶ Ω m² at 7° from a, 13.0 along b and 13.4 at 7° from the normal to the ab plane, with a harmonic mean of 12.3."]}, "run_times": {"this_property": ["r²SCAN single point with band energies, 8 runs (13 atoms, 240 k-points): from 14 s (bands at 125 k-points) to 36 s (bands at 1,232 k-points) on 16 vCPUs (AMD EPYC), summing to 3.5 min.", "BoltzTraP2, band interpolation and Boltzmann transport, 4 runs (13 atoms, 7 bands): from 17 s (318 irreducible k-points) to 53 s (2,464 irreducible k-points) on 4 vCPUs (AMD EPYC), summing to 1.8 min.", "Together these used 64 vCPU-minutes."]}}